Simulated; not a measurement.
{"formula": "TlSnAsSe3", "space_group": "P2_1/m", "property": "Mössbauer parameters", "of": {"nucleus": "119Sn"}, "method": {"name": "r²SCAN+rVV10", "program": "dft", "known_error": "In our tests its isomer shifts missed 27 measured ones by 0.12 mm/s on average, and its splittings were typically a quarter off, and too large for tin(II)."}, "notes": ["The parameters are for atoms at rest. Velocities are for the γ ray of 23.87 keV. The splitting has the sign of eQVzz, for the excited level's tabulated quadrupole moment Q of −132 mb (Stone, IAEA, INDC(NDS)-0833, 2021).", "The isomer shift is against CaSnO₃ or SnO₂, from the density at the nucleus by a straight line that is fitted to the measured shifts of 27 sites. How well it ranks similar crystals hasn't been tested.", "Spin–orbit coupling is left out, which can move the gradients at and beside Tl and Sn. In our tests it moved some heavy elements' by next to nothing, and Bi's in Bi₂Se₃ by over half.", "The remaining notes are on the crystal's structure and ground state.", "The ground state's two gaps alone don't show whether spin–orbit coupling has inverted the bands.", "With spin–orbit coupling a gap in r²SCAN+rVV10 is usually too narrow, unless the bands are inverted, so it needn't be nearer the real one than the gap without."], "caution": "The crystal's structure or ground state is in some doubt; see the notes after the results.", "values": {"sites": {"Sn": {"isomer_shift_mm_per_s": 3.35, "quadrupole_splitting_mm_per_s": 0.78, "Vzz_1e21_V_per_m2": -8.92, "asymmetry": 0.57, "Vzz_axis": "along c"}}}, "structure": {"cell": {"a": 8.067, "b": 4.004, "c": 9.809, "beta": 95.61}, "sites": [["Tl", "2e", 0.0891, 0.25, 0.1624], ["Sn", "2e", 0.7522, 0.25, 0.4928], ["As", "2e", 0.434, 0.25, 0.8386], ["Se", "2e", 0.1273, 0.25, 0.6633], ["Se", "2e", 0.4561, 0.25, 0.3138], ["Se", "2e", 0.6969, 0.25, 0.0087]], "relaxed_in": "r²SCAN+rVV10", "starting_structure": "a calculated one from the Alexandria database"}, "ground_state": {"method": "r²SCAN+rVV10", "program": "dft", "energy_above_hull_meV_per_atom": 60, "magnetic_order": "none"}, "notes_on_the_results": {"notes": ["By Löwdin's projections, Sn's valence shell holds 1.80 s and 1.84 p electrons, of which the p orbital along the axis of Vzz holds 0.69 electrons, and the two across it 0.58 each on average. These counts move charge from anions to cations, so they compare only between sites with like neighbours, and to about 0.03 electron. In our tests an imbalance of under 0.2 electron followed the gradient poorly. In a few test crystals an s electron was worth about +3.6 mm/s of shift, and a p electron −0.4.", "The remaining notes are on the crystal's structure and ground state.", "In r²SCAN+rVV10, a gap as narrow as this crystal's is often half the real one, or less."]}, "run_times": {"this_property": ["r²SCAN+rVV10 single point with electric field gradients (12 atoms, 120 k-points): 13 s on 16 vCPUs (Intel Xeon).", "r²SCAN+rVV10 single point (12 atoms, 120 k-points): 15 s on 16 vCPUs (Intel Xeon).", "Together these used 7.5 vCPU-minutes."]}}